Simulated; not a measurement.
{"formula": "In5Bi", "space_group": "R32", "property": "orbital make-up of the electronic states", "method": {"name": "r²SCAN, with Löwdin's projections of the states", "program": "our DFT code", "known_error": "In our tests on 61 crystals, our DFT code and VASP agreed within 0.05 eV on a centre and 1 point on a share nine times in ten, but another choice of orbitals often changes a share by 10 to 60% of itself, and typically moves a centre by 0.1 eV, or by 0.3 for an early metal's d and 0.7 for a metal's p."}, "notes": ["Our DFT code projects the states on free atoms' orbitals, made orthogonal by Löwdin's method, and our own script averages over energy, so counts and shares are approximate.", "A shell's centre is the mean energy of the middle 80% of its filled states, over all its element's atoms, and its marks are the means around their 10% and 90% points. Its count includes its share of the bonds, so a formally empty shell has one too.", "Energies are from the Fermi level, and states are counted down to −17 eV. A shell may have gaps between its marks, so its centre is a mean and needn't be a level. Weight in a distant band can pull a mark far out, and the centre too.", "Densities of states are of both spins, and are converged to about 5%, except beside narrow peaks and in dips. Those at the Fermi level are averaged over about 0.1 eV, so beside a steep edge they take in its tail.", "The rest of the states lies in shells that aren't named, such as most elements' outer s, or in no orbital, as between the atoms.", "These states are calculated without spin–orbit coupling, which would split Bi 6p and In 5p."], "caution": "The crystal's structure or ground state is in some doubt; see the notes after the results.", "structure": {"cell": {"a": 5.799, "c": 17.171}, "sites": [["In", "6c", 0, 0, 0.1794], ["In", "9d", 0.3261, 0, 0], ["Bi", "3b", 0, 0, 0.5]], "relaxed_in": "r²SCAN", "starting_structure": "a calculated one, made by putting other elements into a structure from the Materials Project or the Crystallography Open Database and relaxing it with the learned potential PET-OMat"}, "values": {"filled_shells": {"In 5s": {"electrons_per_atom": 1.4, "centre_eV": -4.48, "lower_mark_eV": -7.8, "upper_mark_eV": -1.0}, "In 5p": {"electrons_per_atom": 1.6, "centre_eV": -3.6, "lower_mark_eV": null, "upper_mark_eV": -0.6}, "Bi 6s": {"electrons_per_atom": 1.8, "centre_eV": -10.62, "lower_mark_eV": -11.7, "upper_mark_eV": -4.3}, "Bi 6p": {"electrons_per_atom": 3.0, "centre_eV": -2.78, "lower_mark_eV": -6.7, "upper_mark_eV": -0.5}}, "states_at_the_fermi_level_per_eV_per_atom": 0.47, "mean_states_per_eV_per_atom_in_ranges_from_the_fermi_level": {"−1.5 to 0 eV": 0.47, "−0.3 to 0 eV": 0.43, "0 to 0.3 eV": 0.47, "0 to 1.5 eV": 0.5}, "shares_at_the_fermi_level_percent": {"In 5p": 55, "In 5s": 23, "Bi 6p": 18, "Bi 6s": 2, "the rest": 3}, "states_at_the_fermi_level_per_eV_per_atom_of_its_element": {"In 5s": 0.13, "In 5p": 0.31, "Bi 6s": 0.048, "Bi 6p": 0.49}}, "ground_state": {"method": "r²SCAN", "program": "our DFT code", "energy_above_hull_meV_per_atom": 82, "magnetic_order": "none"}, "notes_on_the_results": {"notes": ["Part of In 5p lies far down, among the s bands, which pull its lower mark down to −8.8 eV, so that isn't given as a value.", "Within 1.5 eV of the Fermi level the density of states, per eV and atom and averaged over about 0.1 eV, is highest (0.56) at +1.00 eV. Within 1.5 eV of the Fermi level it is lowest (0.42) at −0.25 eV.", "The remaining notes are on the crystal's structure and ground state.", "Another structure of this formula, one from Alexandria in space group Cmmm, lies 11 meV per atom below the crystal."]}, "run_times": {"this_property": ["Our DFT code, r²SCAN single point with density of states (6 atoms, 8×8×8 k-mesh, 14×14×14 k-mesh for the density of states): 27 s on 16 vCPUs (AMD EPYC)."]}}